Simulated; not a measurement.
{"formula": "Na5Ni2(CO3)2(PO4)2", "space_group": "Pm", "property": "altermagnetism and spin splitting", "method": {"name": "r²SCAN+U (U = 2.4 eV on Ni)", "program": "dft", "known_error": "Its classing of a given order agreed with a second analysis for all 137 antiferromagnets in our tests, so it is as sure as the calculated order and structure."}, "notes": ["The remaining notes are on the crystal's structure and ground state.", "In our tests on oxides of divalent Mn or Ni, the gap in r²SCAN with a U was mostly too narrow, by up to 1.8 eV.", "r²SCAN+U can choose the wrong magnetic order, or give one to a crystal that really has none."], "structure": {"cell": {"a": 5.043, "b": 6.611, "c": 8.783, "beta": 90.99}, "sites": [["Na", "1a", 0, 0, 0], ["Na", "2c", 0.0138, 0.2578, 0.6652], ["Na", "2c", 0.5216, 0.239, 0.1859], ["Ni", "1a", 0.5498, 0, 0.5705], ["Ni", "1b", 0.9854, 0.5, 0.2701], ["C", "1a", 0.494, 0, 0.8554], ["C", "1b", 0.05, 0.5, 1.0001], ["P", "1a", 0.0622, 0, 0.3379], ["P", "1b", 0.4812, 0.5, 0.5026], ["O", "1a", 0.2844, 0, 0.77], ["O", "1a", 0.3661, 0, 0.3638], ["O", "1a", 0.4791, 0, 1.0007], ["O", "1a", 0.721, 0, 0.7901], ["O", "1a", 0.9262, 0, 0.4916], ["O", "1b", 0.0713, 0.5, 0.8601], ["O", "1b", 0.1742, 0.5, 0.4635], ["O", "1b", 0.2463, 0.5, 0.0976], ["O", "1b", 0.6243, 0.5, 0.348], ["O", "1b", 0.8226, 0.5, 0.0685], ["O", "2c", 0.547, 0.3106, 0.5946], ["O", "2c", 0.984, 0.1856, 0.2389]], "relaxed_in": "r²SCAN+U (U = 2.4 eV on Ni)", "starting_structure": "a calculated one from the Alexandria database"}, "values": {"is_altermagnet": false, "largest_spin_moment_within_a_sphere_μB": 1.71}, "ground_state": {"method": "r²SCAN+U", "program": "dft", "energy_above_hull_meV_per_atom": 21, "magnetic_order": "antiferromagnetic"}, "notes_on_the_results": {"notes": ["In the calculated order, spins are opposed in half of the Ni1–Ni2 pairs at 4.79 Å and in none of the Ni1–Ni1 pairs at 5.04 Å. An element's sites are numbered as they come in the structure. The real crystal's pattern can be another.", "It isn't an altermagnet, since a translation takes one spin's atoms to the other's, which makes the two spins' bands the same at every k-point. None of the orders that were searched is one."]}}